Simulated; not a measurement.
{"material": "amorphous Nb₀.₈Pr₀.₂O₂.₃ on GaN", "family": "amorphous insulators on GaN and silicon carbide", "design": {"channel": "GaN", "host": "Nb", "guest": "Pr", "share": 0.2, "nitrogen": 0}, "what": "one cell of amorphous Nb₀.₈Pr₀.₂O₂.₃", "formula": "Nb24Pr6O69", "method": "Quenched from the melt with the learned potential PET-MAD, which also gave the vibrations, and relaxed with its cell in r²SCAN (our DFT code). The gap with vibrations is from one snapshot, so its difference from the gap at rest is noisy. A gap is at Γ. It passes over one filled level for every 20 anions, and up to as many empty ones that are spread over fewer than ten atoms. Our DFT code is version 0.2.0, and VASP is version 6.6.1, in our patched build r10. PET-MAD gives forces in two ways, as the gradient of its energy and by a quicker direct prediction, which needn't agree with it. This cell was quenched with the gradient, and the glasses in the method's own check against measurements with the direct forces. The optical permittivity is from r²SCAN in VASP.", "check_against_measurements": {"summary": "Barriers for holes were compared with 18 photoemission values from three groups, mostly of simple oxides on GaN. A change of insulator within one group's values was 0.63 eV off, against 1.03 eV for predicting no change, but among the metal oxides alone it was hardly better than predicting no change. Barriers for electrons failed the same check (1.6 eV off, no better than no change), and oxynitrides, the interface's own dipole and the other properties are unchecked.", "properties": {"barrier for holes": {"bar": "missed, with an error in a change of 0.63 eV, where 0.5 was allowed and predicting no change gives 1.03", "least_change_taken_as_resolved": "0.65 eV"}}, "failed": {"barrier for electrons": "an error in a change of 1.63 eV, against a bar of 0.50 and 1.60 for predicting no change"}}, "known_limit": "Against 12 measured cases on GaN and SiC, ten of this method's conduction edges were within about 0.8 eV, as often high as low. MgO's was about 3 eV too low, and that of an oxide of Al and Ti 1.5 eV too high. So a change in the barrier for electrons between insulators was no better than predicting none. Where our DFT code holds a lanthanide's 4f shell in the core, it uses pslibrary's PAW files with an added f projector. That projector was set by agreement with VASP, so a repeat in VASP isn't wholly independent.", "caveats": ["The learned potential treated Pr as La. DFT has Pr with its 4f shell in the core, so the edges leave out any 4f levels.", "By our own rule, a cell is partly crystallised if its cations' strongest Bragg peak is over half a perfect crystal's. Glassy ones have 0.15 to 0.4 of it, and some lie between.", "The hybrid's gaps of these glasses can miss those of real films by about 2 eV either way. Silica's is 9.9 eV against a measured 8.9 (Afanas'ev and Stesmans, 2000), and MgO's barriers on GaN are 2.3 eV for holes and 0.1 for electrons, against a measured 1.2 and 2.8 (Supardan and colleagues, 2019)."], "quench_ps": 13.8, "partly_crystallised": false, "density_g_cm3": 4.511, "optical_permittivity_zz": 3.973, "gap_ev": {"r2scan": 3.324, "hse06": 4.353, "dielectric_dependent_pbe0": 5.132, "dielectric_dependent_pbe0_with_vibrations": 4.939}, "cations": {"Nb": {"anions_around": 5.667, "median_bond_angstrom": 1.96}, "Pr": {"anions_around": 7.333, "median_bond_angstrom": 2.481}}, "largest_force_left_ev_angstrom": 0.226, "structure_from_learned_potential": {"lattice_angstrom": [[11.744, 0.0, 0.0], [0.0, 11.744, 0.0], [0.0, 0.0, 11.744]], "sites_fractional": [["O", 0.1056, 0.99, 0.1284], ["Nb", 0.1011, 0.652, 0.7909], ["Nb", 0.8897, 0.9281, 0.6448], ["O", 0.9097, 0.9675, 0.2806], ["O", 0.4346, 0.8412, 0.8789], ["O", 0.2316, 0.0584, 0.3409], ["O", 0.6368, 0.2005, 0.5269], ["Nb", 0.1701, 0.0438, 0.7281], ["O", 0.245, 0.6596, 0.5095], ["O", 0.6303, 0.421, 0.6121], ["Nb", 0.9538, 0.0573, 0.1599], ["O", 0.7789, 0.3442, 0.0619], ["O", 0.5199, 0.7067, 0.5231], ["O", 0.1885, 0.8641, 0.4909], ["O", 0.0352, 0.4962, 0.0651], ["Nb", 0.2365, 0.4977, 0.4726], ["O", 0.9628, 0.6974, 0.8457], ["O", 0.718, 0.5874, 0.5071], ["Nb", 0.7475, 0.4216, 0.7196], ["O", 0.7914, 0.1618, 0.3603], ["O", 0.8002, 0.9511, 0.8125], ["Nb", 0.8505, 0.6319, 0.5963], ["O", 0.9063, 0.6761, 0.4488], ["O", 0.4218, 0.927, 0.4311], ["Pr", 0.4982, 0.8158, 0.0876], ["O", 0.2226, 0.7569, 0.7483], ["O", 0.2608, 0.4425, 0.0849], ["O", 0.0767, 0.3851, 0.2572], ["Nb", 0.682, 0.1795, 0.2467], ["O", 0.1633, 0.3771, 0.5457], ["Nb", 0.768, 0.0241, 0.9474], ["O", 0.9199, 0.0263, 0.9979], ["O", 0.5968, 0.9627, 0.5394], ["O", 0.1752, 0.639, 0.1907], ["O", 0.1543, 0.187, 0.7771], ["O", 0.5712, 0.0868, 0.3139], ["O", 0.5306, 0.4207, 0.0176], ["Nb", 0.5266, 0.5485, 0.5699], ["O", 0.5196, 0.5732, 0.7319], ["O", 0.2963, 0.4245, 0.3477], ["O", 0.8158, 0.0539, 0.5882], ["Pr", 0.0346, 0.3351, 0.7016], ["Nb", 0.9024, 0.4374, 0.9924], ["O", 0.3743, 0.5732, 0.9176], ["O", 0.1171, 0.4993, 0.7716], ["Nb", 0.5363, 0.0935, 0.477], ["Nb", 0.2849, 0.821, 0.8867], ["O", 0.028, 0.6801, 0.6269], ["Nb", 0.7081, 0.4645, 0.3838], ["O", 0.0221, 0.9744, 0.7237], ["O", 0.1629, 0.0919, 0.5608], ["Nb", 0.1297, 0.3459, 0.1166], ["O", 0.3893, 0.1384, 0.5031], ["O", 0.6882, 0.9054, 0.0092], ["Pr", 0.9884, 0.5863, 0.2446], ["O", 0.7294, 0.8345, 0.4161], ["O", 0.814, 0.2781, 0.6749], ["O", 0.7804, 0.1086, 0.1359], ["O", 0.3093, 0.7835, 0.0494], ["O", 0.4147, 0.6106, 0.1466], ["Pr", 0.1305, 0.2329, 0.4016], ["Nb", 0.5199, 0.5429, 0.8938], ["O", 0.7527, 0.5851, 0.7418], ["Pr", 0.4478, 0.4321, 0.2154], ["O", 0.3115, 0.979, 0.6621], ["Nb", 0.645, 0.2989, 0.9936], ["O", 0.8499, 0.7452, 0.2201], ["Nb", 0.5635, 0.8295, 0.4317], ["Nb", 0.2849, 0.9866, 0.504], ["O", 0.8959, 0.4824, 0.6277], ["Nb", 0.8173, 0.2087, 0.5215], ["Nb", 0.2673, 0.6161, 0.0739], ["Nb", 0.8766, 0.8203, 0.3477], ["O", 0.0928, 0.5625, 0.4164], ["O", 0.8037, 0.3617, 0.4555], ["O", 0.0174, 0.1778, 0.2281], ["O", 0.6452, 0.3978, 0.8465], ["Nb", 0.2418, 0.0571, 0.1819], ["O", 0.8155, 0.7808, 0.6688], ["O", 0.5436, 0.7975, 0.2828], ["Pr", 0.776, 0.7346, 0.881], ["O", 0.0221, 0.2928, 0.0145], ["O", 0.5734, 0.2202, 0.1093], ["O", 0.9744, 0.2235, 0.5213], ["O", 0.5951, 0.664, 0.957], ["Nb", 0.0966, 0.7245, 0.4807], ["O", 0.6865, 0.1637, 0.9099], ["O", 0.0465, 0.7736, 0.3335], ["O", 0.8906, 0.4041, 0.8396], ["O", 0.2158, 0.9659, 0.8711], ["O", 0.6435, 0.3328, 0.2855], ["O", 0.2386, 0.2173, 0.1532], ["O", 0.5453, 0.5015, 0.3959], ["O", 0.3705, 0.9906, 0.1375], ["O", 0.1752, 0.6745, 0.939], ["O", 0.8268, 0.5703, 0.9996], ["O", 0.3838, 0.491, 0.5615], ["O", 0.7897, 0.522, 0.2708], ["O", 0.959, 0.8785, 0.5143]]}, "structure_after_r2scan": {"lattice_angstrom": [[11.21, 0.05, -0.094], [0.05, 11.865, 0.319], [-0.094, 0.319, 11.574]], "sites_fractional": [["O", 0.111, 0.0088, 0.1063], ["Nb", 0.0896, 0.6464, 0.7913], ["Nb", 0.877, 0.9398, 0.6248], ["O", 0.9144, 0.9804, 0.2503], ["O", 0.4414, 0.8569, 0.8936], ["O", 0.2401, 0.0365, 0.3506], ["O", 0.6514, 0.213, 0.5143], ["Nb", 0.1619, 0.0384, 0.738], ["O", 0.2891, 0.6615, 0.4535], ["O", 0.6354, 0.41, 0.6331], ["Nb", 0.9592, 0.0872, 0.1317], ["O", 0.7346, 0.3321, 0.0808], ["O", 0.5518, 0.7223, 0.5651], ["O", 0.2078, 0.8512, 0.523], ["O", 0.9755, 0.4507, 0.1068], ["Nb", 0.2852, 0.4944, 0.474], ["O", 0.9224, 0.6698, 0.7877], ["O", 0.7267, 0.5883, 0.4999], ["Nb", 0.7744, 0.4255, 0.7214], ["O", 0.8168, 0.2003, 0.3335], ["O", 0.7749, 0.9445, 0.8028], ["Nb", 0.8647, 0.6499, 0.596], ["O", 0.9209, 0.6815, 0.4395], ["O", 0.4438, 0.9322, 0.4546], ["Pr", 0.4967, 0.8187, 0.1068], ["O", 0.1964, 0.7701, 0.7697], ["O", 0.2145, 0.4236, 0.0769], ["O", 0.0816, 0.3735, 0.2898], ["Nb", 0.6904, 0.2041, 0.231], ["O", 0.217, 0.3701, 0.5569], ["Nb", 0.7518, 0.0139, 0.9399], ["O", 0.913, 0.0242, 0.9826], ["O", 0.6406, 0.9694, 0.5355], ["O", 0.1597, 0.6105, 0.2038], ["O", 0.1421, 0.1798, 0.7813], ["O", 0.5883, 0.1012, 0.3126], ["O", 0.4901, 0.3958, 0.9653], ["Nb", 0.5594, 0.5596, 0.5982], ["O", 0.5219, 0.5669, 0.7737], ["O", 0.3241, 0.4032, 0.3535], ["O", 0.8395, 0.0858, 0.5699], ["Pr", 0.0634, 0.348, 0.6915], ["Nb", 0.8571, 0.4288, 0.9917], ["O", 0.3274, 0.6308, 0.8974], ["O", 0.1472, 0.5123, 0.7518], ["Nb", 0.5567, 0.0985, 0.4752], ["Nb", 0.2879, 0.8227, 0.8987], ["O", 0.0441, 0.6913, 0.6151], ["Nb", 0.6822, 0.4772, 0.3726], ["O", 0.0108, 0.9639, 0.7214], ["O", 0.1655, 0.083, 0.567], ["Nb", 0.0956, 0.3208, 0.1474], ["O", 0.3952, 0.1391, 0.4965], ["O", 0.6791, 0.8952, 0.0157], ["Pr", 0.9711, 0.56, 0.2818], ["O", 0.7425, 0.8388, 0.3881], ["O", 0.8421, 0.2905, 0.6648], ["O", 0.7692, 0.1152, 0.1191], ["O", 0.2885, 0.768, 0.0576], ["O", 0.4009, 0.5589, 0.1005], ["Pr", 0.1924, 0.2313, 0.4172], ["Nb", 0.4744, 0.5647, 0.924], ["O", 0.7255, 0.5891, 0.7086], ["Pr", 0.4143, 0.3717, 0.1765], ["O", 0.3202, 0.9792, 0.6851], ["Nb", 0.6134, 0.2809, 0.9756], ["O", 0.884, 0.7443, 0.2081], ["Nb", 0.5833, 0.8298, 0.4447], ["Nb", 0.2973, 0.9792, 0.5231], ["O", 0.9122, 0.4965, 0.6383], ["Nb", 0.8438, 0.2382, 0.5049], ["Nb", 0.2305, 0.5975, 0.0705], ["Nb", 0.8997, 0.8334, 0.3252], ["O", 0.1137, 0.5473, 0.4465], ["O", 0.8116, 0.3903, 0.4376], ["O", 0.0655, 0.1678, 0.2378], ["O", 0.7079, 0.3796, 0.8684], ["Nb", 0.2439, 0.0596, 0.1907], ["O", 0.7934, 0.7923, 0.6413], ["O", 0.5273, 0.7874, 0.3057], ["Pr", 0.7355, 0.7339, 0.8515], ["O", 0.9748, 0.2451, 0.0544], ["O", 0.5411, 0.2203, 0.1091], ["O", 0.0051, 0.2551, 0.5065], ["O", 0.5752, 0.6727, 0.9788], ["Nb", 0.1299, 0.7148, 0.4689], ["O", 0.6481, 0.1458, 0.901], ["O", 0.0776, 0.788, 0.3321], ["O", 0.9275, 0.4069, 0.8504], ["O", 0.2091, 0.9646, 0.8858], ["O", 0.6162, 0.347, 0.2826], ["O", 0.267, 0.2241, 0.1752], ["O", 0.5307, 0.5218, 0.4302], ["O", 0.3722, 0.9848, 0.1419], ["O", 0.1044, 0.6351, 0.9591], ["O", 0.7988, 0.5678, 0.9735], ["O", 0.3982, 0.5154, 0.5995], ["O", 0.7511, 0.5513, 0.2554], ["O", 0.9495, 0.8991, 0.4977]]}, "run_times": ["r²SCAN and HSE06 on the channel's crystal in our DFT code (4 atoms): 11 s on 16 vCPUs (Intel Xeon).", "melt and quench of the insulator on the channel with PET-MAD, 10 runs (276 atoms): 1,212 to 19,611 s each on 16 vCPUs (AMD EPYC).", "r²SCAN relaxation of the stack in our DFT code, 10 runs (366 atoms): 498 to 903 s each on 16 vCPUs (AMD EPYC, Intel Xeon).", "melt, quench and vibrations of the glass with PET-MAD, on its energy's gradient, 6 runs (99 atoms): 1,891 to 3,119 s each on 4 vCPUs (Intel Xeon).", "r²SCAN relaxation of the glass in our DFT code, 6 runs (99 atoms): 138 to 1,473 s each on 16 vCPUs (AMD EPYC, Intel Xeon).", "levels of the glass in our DFT code, once with HSE06 and twice with dielectric-dependent PBE0, 6 runs (99 atoms): 249 to 431 s each on 16 vCPUs (AMD EPYC, Intel Xeon)."]}